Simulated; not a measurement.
{"material": "amorphous SiO₂/largely crystalline HfO₂ with an oxide layer of 75% Al and 25% Ac", "family": "dipole layers between amorphous silica and largely crystalline hafnia", "design": {"dopant": "Ac", "codopant": "Al", "share": 75}, "added_cations_1e14_per_cm2": {"Ac": 1.81, "Al": 5.44}, "method": "Learned potentials made this structure. NEP89 quenched the two films, and PET-MAD relaxed them, and then, with every mass set to 25 u, melted the middle of the stack at 5000 K, held it at 3200 K for 4.5 ps, cooled it to 1400 K in 9 ps and then to 100 K, and relaxed it. r²SCAN at 500 eV (PAW, Γ point, dipole correction) then relaxed it for up to 12 steps, towards 0.12 eV/Å. Atoms tagged 0 stayed where the potentials put them, and those tagged 2 moved as one body. The undoped stacks' and crystalline oxides' values were calculated beforehand in the DFT code, with the same PAW files. A threshold shift is the vacuum step of a blank, which is the same stack with a layer of HfO₂, less this stack's.", "check_against_measurements": "This method missed its check: for six elements, differences between mean shifts were 0.32 V off, where 0.25 was allowed and predicting no change gives 0.44. That supports a large change's direction, and not its size. The other quantities are unchecked. No measured shift was compared for Ac. Measured with Al alone, in other stacks: +40 mV for each 10¹⁴/cm² (Suarez-Segovia et al., IEEE Electron Device Letters), and +0.12 V for 0.56 nm of its oxide (Zheng et al., IEEE Transactions on Electron Devices, 2022).", "limits": "There is no silicon channel, gate metal or fixed charge, and the layer was put at the interface by hand. The potentials have no explicit long-range electrostatics. PET-MAD's energies favour large dipoles more than r²SCAN's do, so it probably exaggerates differences between layers. The slab's free faces can set its gap. The melt's height is fixed by an assumed volume for each oxide, which the added thickness mostly repeats.", "note": "This is one small glass. Its step scatters from glass to glass by 0.6 to 1.2 V, depending on the layer, so only the mean of many is a prediction. A state's shares are as the DFT code divides it among the atoms, and another division would give other shares.", "zero_of_the_shifts": "The blank only adds HfO₂ to HfO₂, which should shift nothing, yet its vacuum step lies 0.26 ± 0.05 V from that of the stack with no layer, for an unknown cause. So the zero of these shifts is unsure by about that much, and those from the blank were mostly more negative than the measured ones. This layer's mean shift is negative from the blank and positive from the stack with no layer, so the calculation doesn't show which way it moves a threshold.", "threshold_shift_of_all_cells_V": {"mean": -0.082, "standard_error": 0.082, "cells": 128, "mean_from_the_stack_with_no_layer": 0.183}, "r2SCAN": {"vacuum_step_hafnia_less_silica_eV": 0.225, "slab_gap_eV": 3.892, "highest_filled_state_shares": {"Si": 0.0, "O": 0.96, "Hf": 0.02, "Al": 0.02, "Ac": 0.0}, "lowest_empty_state_shares": {"Si": 0.22, "O": 0.7, "Hf": 0.01, "Al": 0.04, "Ac": 0.03}, "threshold_shift_V": -1.618, "largest_force_left_eV_per_angstrom": 0.091, "dopants": {"Ac": {"effective_coordination_number": 5.44, "oxygen_bond_angstrom": 2.531, "share_of_its_oxygens_on_Si": 0.0, "share_of_its_oxygens_on_Hf": 0.67}, "Al": {"effective_coordination_number": 3.87, "oxygen_bond_angstrom": 1.777, "share_of_its_oxygens_on_Si": 0.35, "share_of_its_oxygens_on_Hf": 0.5}}, "Si_O_Si_bridges": 45, "oxygens_on_one_Si": 6, "O_O_bonds": 0}, "structure_from_the_learned_potentials": {"cell_angstrom": [10.5, 10.5, 29.0], "elements": "Si O O O O O O O O O Si Si O Si O O O O O Si O O Si Si Si O O Si O O O O O Si Si Si Si O O O Si O Si O O Si O Si O O O O O O O Si Si O O Si O Si Si O O Si O O O O O Si Hf Hf O Hf Hf O O O Hf O Hf O O O O O O O O O O O Hf Hf O O O O O O O O O O O Hf O O O Hf O Hf Hf O Hf O O Hf O Hf Hf O O Hf O O Hf O O Hf Hf O Hf O O O Hf O Hf O O Hf O O O O Al Al Al Al O Ac O O Al O Al O O Ac O O", "tags": "01001000000011111010000110011010001111010101011010101011001001100001111011121212221222222221112211222112122112121211121212221112211121211112122111111111111111111111", "positions_angstrom": [[1.001, 0.464, 6.301], [0.668, 9.133, 10.066], [0.733, 9.462, 5.674], [10.414, 1.648, 5.959], [0.48, 10.192, 12.423], [9.079, 9.995, 8.638], [3.467, 5.588, 7.513], [7.79, 6.24, 5.313], [2.524, 7.428, 5.688], [0.857, 7.606, 7.626], [3.625, 1.691, 6.764], [9.263, 5.832, 5.896], [2.296, 0.778, 10.932], [3.45, 10.231, 11.389], [8.573, 2.71, 13.105], [7.05, 4.468, 11.881], [7.844, 6.874, 11.386], [1.061, 4.887, 7.862], [1.71, 4.96, 11.766], [0.24, 6.236, 8.256], [2.949, 3.075, 7.251], [9.174, 3.035, 7.992], [0.988, 7.881, 6.023], [8.239, 5.327, 11.172], [3.209, 4.418, 11.24], [4.939, 6.402, 5.365], [7.831, 2.153, 5.935], [0.801, 1.078, 11.547], [0.072, 6.258, 9.848], [4.55, 7.909, 7.445], [4.938, 1.811, 10.241], [6.599, 3.22, 7.992], [0.977, 0.293, 7.907], [2.572, 4.368, 8.125], [7.444, 2.908, 11.906], [0.056, 10.372, 9.166], [1.212, 6.328, 10.979], [7.349, 9.173, 10.52], [10.41, 6.859, 5.303], [5.364, 8.02, 12.043], [3.802, 6.824, 6.48], [7.832, 2.469, 10.371], [9.294, 2.764, 6.369], [8.115, 4.879, 9.598], [5.089, 1.95, 6.097], [6.617, 7.85, 11.077], [2.981, 4.099, 9.668], [7.906, 3.385, 8.97], [0.695, 2.358, 12.432], [3.947, 0.714, 7.998], [4.277, 0.535, 12.505], [9.305, 6.053, 7.52], [10.38, 1.104, 10.214], [6.349, 5.993, 7.475], [4.204, 5.57, 11.735], [4.742, 1.95, 11.855], [7.565, 9.588, 8.969], [6.233, 4.165, 5.538], [2.55, 6.916, 10.271], [6.339, 5.727, 5.868], [6.504, 0.295, 8.743], [4.978, 0.557, 9.211], [1.058, 8.9, 11.636], [2.498, 0.951, 5.853], [7.126, 8.416, 7.95], [6.422, 2.822, 6.406], [9.533, 4.225, 5.643], [9.615, 4.912, 11.891], [5.63, 7.196, 9.798], [3.644, 3.107, 12.071], [4.368, 9.813, 10.109], [5.906, 7.376, 8.18], [1.77, 2.743, 19.574], [3.661, 0.309, 18.308], [0.948, 6.998, 16.061], [8.779, 7.076, 23.268], [5.58, 8.31, 19.554], [1.775, 8.33, 21.684], [3.457, 9.433, 19.989], [1.779, 0.356, 21.879], [3.528, 9.742, 22.168], [5.278, 8.33, 21.686], [4.446, 7.707, 16.657], [0.031, 5.926, 23.692], [3.528, 3.119, 23.639], [8.778, 5.604, 21.882], [0.028, 8.366, 23.641], [5.276, 3.08, 21.682], [7.024, 3.118, 23.638], [7.028, 8.369, 23.643], [3.529, 0.679, 23.692], [2.436, 9.052, 17.631], [1.477, 6.596, 18.844], [9.095, 2.013, 15.855], [3.528, 4.491, 22.168], [0.028, 9.741, 22.17], [3.374, 5.997, 16.517], [6.024, 6.717, 16.202], [0.029, 3.118, 23.637], [7.027, 0.679, 23.697], [1.779, 3.081, 21.683], [5.122, 9.318, 17.847], [0.158, 4.036, 20.042], [3.529, 5.928, 23.695], [5.75, 1.608, 18.147], [8.777, 8.33, 21.686], [5.28, 0.355, 21.878], [8.773, 3.951, 19.232], [3.547, 1.163, 16.486], [5.277, 5.605, 21.879], [4.353, 6.932, 18.73], [7.028, 9.741, 22.172], [1.625, 1.102, 18.433], [1.78, 7.076, 23.266], [4.726, 2.734, 16.219], [8.416, 10.085, 17.566], [7.753, 1.642, 17.364], [8.777, 0.354, 21.883], [9.386, 5.466, 17.901], [5.279, 1.826, 23.266], [7.355, 7.513, 19.072], [8.778, 1.827, 23.268], [5.278, 7.076, 23.268], [7.026, 5.93, 23.692], [2.716, 8.882, 11.897], [1.612, 8.542, 19.453], [1.815, 3.78, 17.834], [0.029, 0.679, 23.693], [1.779, 1.828, 23.266], [10.205, 8.257, 18.112], [0.032, 9.585, 20.109], [3.084, 5.347, 18.339], [7.027, 4.492, 22.167], [6.933, 9.839, 20.076], [0.029, 4.492, 22.167], [7.547, 3.761, 17.53], [3.689, 1.768, 19.723], [4.669, 4.012, 17.793], [8.632, 9.022, 19.397], [1.781, 5.606, 21.876], [7.775, 5.829, 16.485], [3.524, 8.37, 23.638], [8.777, 3.08, 21.684], [5.262, 3.098, 19.503], [7.993, 4.718, 14.93], [3.478, 4.26, 20.043], [3.342, 3.501, 15.106], [0.686, 7.397, 12.122], [0.133, 6.621, 17.572], [8.006, 2.996, 14.852], [9.476, 9.015, 16.578], [1.698, 8.634, 16.022], [0.376, 9.789, 15.805], [1.077, 1.986, 16.043], [8.747, 7.512, 16.085], [6.175, 2.156, 12.527], [4.115, 7.184, 11.064], [6.528, 2.231, 15.491], [10.186, 3.664, 12.988], [3.204, 8.29, 15.178], [9.011, 2.052, 18.812], [2.246, 5.54, 14.508], [6.931, 4.202, 20.07], [0.447, 4.007, 14.515]]}, "structure_after_r2SCAN": {"cell_angstrom": [10.5, 10.5, 29.0], "elements": "Si O O O O O O O O O Si Si O Si O O O O O Si O O Si Si Si O O Si O O O O O Si Si Si Si O O O Si O Si O O Si O Si O O O O O O O Si Si O O Si O Si Si O O Si O O O O O Si Hf Hf O Hf Hf O O O Hf O Hf O O O O O O O O O O O Hf Hf O O O O O O O O O O O Hf O O O Hf O Hf Hf O Hf O O Hf O Hf Hf O O Hf O O Hf O O Hf Hf O Hf O O O Hf O Hf O O Hf O O O O Al Al Al Al O Ac O O Al O Al O O Ac O O", "tags": "01001000000011111010000110011010001111010101011010101011001001100001111011121212221222222221112211222112122112121211121212221112211121211112122111111111111111111111", "positions_angstrom": [[1.001, 0.464, 6.301], [0.658, 9.136, 10.053], [0.733, 9.462, 5.674], [10.414, 1.648, 5.959], [0.454, 10.211, 12.4], [9.079, 9.995, 8.638], [3.467, 5.588, 7.513], [7.79, 6.24, 5.313], [2.524, 7.428, 5.688], [0.857, 7.606, 7.626], [3.625, 1.691, 6.764], [9.263, 5.832, 5.896], [2.276, 0.789, 10.927], [3.429, 10.243, 11.386], [8.552, 2.762, 13.132], [7.007, 4.454, 11.85], [7.815, 6.868, 11.378], [1.061, 4.887, 7.862], [1.699, 4.977, 11.754], [0.24, 6.236, 8.256], [2.949, 3.075, 7.251], [9.174, 3.035, 7.992], [0.988, 7.881, 6.023], [8.2, 5.321, 11.163], [3.192, 4.42, 11.244], [4.939, 6.402, 5.365], [7.831, 2.153, 5.935], [0.78, 1.104, 11.542], [0.064, 6.27, 9.84], [4.55, 7.909, 7.445], [4.939, 1.818, 10.232], [6.599, 3.22, 7.992], [0.977, 0.293, 7.907], [2.572, 4.368, 8.125], [7.448, 2.906, 11.915], [0.053, 10.377, 9.169], [1.202, 6.341, 10.975], [7.342, 9.166, 10.514], [10.41, 6.859, 5.303], [5.336, 8.028, 12.032], [3.802, 6.824, 6.48], [7.847, 2.476, 10.37], [9.294, 2.764, 6.369], [8.086, 4.886, 9.58], [5.089, 1.95, 6.097], [6.597, 7.854, 11.084], [2.969, 4.095, 9.665], [7.906, 3.385, 8.97], [0.659, 2.399, 12.393], [3.947, 0.714, 7.998], [4.259, 0.544, 12.494], [9.305, 6.053, 7.52], [10.375, 1.116, 10.194], [6.349, 5.993, 7.475], [4.204, 5.573, 11.69], [4.744, 1.957, 11.852], [7.565, 9.588, 8.969], [6.233, 4.165, 5.538], [2.53, 6.944, 10.263], [6.339, 5.727, 5.868], [6.504, 0.295, 8.743], [4.976, 0.558, 9.217], [1.039, 8.918, 11.628], [2.498, 0.951, 5.853], [7.126, 8.416, 7.95], [6.422, 2.822, 6.406], [9.533, 4.225, 5.643], [9.581, 4.914, 11.861], [5.626, 7.204, 9.788], [3.643, 3.107, 12.058], [4.349, 9.822, 10.106], [5.906, 7.376, 8.18], [1.673, 2.961, 19.598], [3.546, 0.498, 18.343], [0.902, 7.132, 16.158], [8.658, 7.3, 23.284], [5.475, 8.511, 19.583], [1.655, 8.554, 21.7], [3.346, 9.637, 20.016], [1.658, 0.58, 21.895], [3.407, 9.966, 22.184], [5.157, 8.554, 21.702], [4.409, 7.886, 16.668], [-0.089, 6.15, 23.708], [3.407, 3.343, 23.655], [8.658, 5.828, 21.898], [-0.092, 8.59, 23.657], [5.156, 3.304, 21.698], [6.904, 3.342, 23.654], [6.907, 8.592, 23.659], [3.409, 0.903, 23.708], [2.333, 9.243, 17.675], [1.407, 6.784, 18.901], [9.016, 2.14, 15.888], [3.408, 4.715, 22.184], [-0.092, 9.965, 22.186], [3.366, 6.168, 16.516], [6.0, 6.914, 16.217], [-0.092, 3.342, 23.653], [6.907, 0.903, 23.713], [1.658, 3.305, 21.699], [5.024, 9.51, 17.867], [0.033, 4.216, 20.05], [3.408, 6.152, 23.711], [5.664, 1.808, 18.158], [8.657, 8.554, 21.702], [5.16, 0.579, 21.894], [8.646, 4.11, 19.25], [3.468, 1.334, 16.512], [5.156, 5.829, 21.895], [4.286, 7.121, 18.738], [6.907, 9.965, 22.188], [1.524, 1.302, 18.472], [1.659, 7.3, 23.282], [4.667, 2.896, 16.254], [8.31, 10.234, 17.56], [7.664, 1.775, 17.385], [8.657, 0.578, 21.899], [9.293, 5.634, 17.93], [5.158, 2.05, 23.282], [7.249, 7.716, 19.135], [8.657, 2.05, 23.284], [5.157, 7.3, 23.284], [6.906, 6.153, 23.708], [2.696, 8.896, 11.893], [1.498, 8.735, 19.492], [1.728, 3.986, 17.853], [-0.092, 0.903, 23.709], [1.659, 2.052, 23.282], [10.092, 8.415, 18.16], [-0.077, 9.798, 20.126], [3.017, 5.544, 18.335], [6.906, 4.716, 22.183], [6.824, 10.057, 20.085], [-0.091, 4.716, 22.183], [7.482, 3.928, 17.51], [3.586, 1.969, 19.741], [4.581, 4.19, 17.812], [8.522, 9.227, 19.429], [1.66, 5.83, 21.892], [7.731, 5.967, 16.46], [3.404, 8.593, 23.654], [8.657, 3.304, 21.7], [5.156, 3.285, 19.526], [7.964, 4.856, 14.893], [3.374, 4.468, 20.056], [3.322, 3.674, 15.114], [0.664, 7.415, 12.107], [0.054, 6.779, 17.655], [7.953, 3.133, 14.889], [9.387, 9.152, 16.601], [1.621, 8.779, 16.081], [0.294, 9.91, 15.834], [1.034, 2.141, 16.083], [8.702, 7.646, 16.074], [6.188, 2.12, 12.503], [4.092, 7.188, 11.059], [6.45, 2.396, 15.48], [10.166, 3.702, 12.993], [3.122, 8.471, 15.21], [8.844, 2.192, 18.88], [2.182, 5.718, 14.549], [6.81, 4.411, 20.075], [0.41, 4.092, 14.491]]}, "run_times": ["melt and quench of 2 cells with the learned potential PET-MAD, 64 runs (164 atoms): 2,962 to 7,570 s each on 4 vCPUs (AMD EPYC).", "r²SCAN relaxation, 128 runs (164 atoms): 256 to 1,338 s each on 16 vCPUs (AMD EPYC, Intel Xeon).", "HSE06 single point, 4 runs (164 atoms): 573 to 1,251 s each on 16 vCPUs (AMD EPYC, Intel Xeon)."]}